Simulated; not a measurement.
{"formula": "HoTe3", "space_group": "Cmcm", "property": "Seebeck coefficient against doping and temperature", "of": {"carriers": "electrons"}, "method": {"name": "Boltzmann equation at a constant relaxation time, on HSE06's bands without spin–orbit coupling, as our own script fitted them to its levels and r²SCAN's", "program": "Our DFT code and BoltzTraP2 26.3.1", "known_error": "In our tests on five undoped semimetals at 300 K, it had the wrong sign in two, and missed the measured coefficients by 8 to 79 μV/K, while it gave another, Fe₂VAl, a false gap of about 1 eV. In later tests with our DFT code on ScAs and WSi₂, whose bands overlap by over 1 eV, it had the right signs, and missed their small coefficients by up to 7 μV/K. Our only test on a doped crystal whose bands overlap by over 0.1 eV in r²SCAN was Cu₃SbSe₄, which is really a semiconductor, and there it missed measured coefficients by up to 370 μV/K. Those tests were with spin–orbit coupling."}, "notes": ["Each mass is that of one parabolic band with as many electrons and the same conductivity or Seebeck coefficient. Those are of the electrons alone, and count the undoped crystal's own among them. The Seebeck mass is null where no such band was found.", "While one sign of carrier conducts, the coefficient depends on how the relaxation time changes with energy, and not on its length. The second set of values has scattering in proportion to the density of states, which in doped crystals missed measurements by more, nearly always falling short, and sometimes had the wrong sign. Among undoped semimetals it had the measured sign in CoSi, NbP, NbAs, TaAs and ScAs, but on r²SCAN's bands not in Fe₂VAl.", "Doping only moves the Fermi level in the static crystal's bands, which is crude at 10²¹ per cm³. Phonon drag and polarons are left out, and whether the crystal can be so doped or so heated isn't calculated.", "The remaining notes are on the crystal's structure and ground state.", "Ho is calculated as trivalent, with its 4f electrons held in the core, so their moment and levels are left out. Its PAW file is pslibrary's, regenerated with an added f projector that was set by agreement with VASP.", "The ground state's values with spin–orbit coupling are our DFT code's without it, plus the changes that VASP finds in r²SCAN, since our DFT code can't add it with our PAW files that hold 4f electrons in the core."], "caution": "Some of these results are doubtful; see the notes after them.", "structure": {"cell": {"a": 4.255, "b": 25.567, "c": 4.351}, "sites": [["Ho", "4c", 0, 0.1703, 0.25], ["Te", "4c", 0, 0.2941, 0.25], ["Te", "4c", 0, 0.5731, 0.25], ["Te", "4c", 0, 0.9267, 0.25]], "relaxed_in": "r²SCAN+rVV10", "starting_structure": "a measured one from the Crystallography Open Database"}, "values": {"seebeck_coefficient_microvolt_per_K": null}, "ground_state": {"method": "r²SCAN+rVV10", "program": "our DFT code", "energy_above_hull_meV_per_atom": 0, "magnetic_order_without_4f_moments": "none"}, "notes_on_the_results": {"notes": ["The interpolation misses further points by about 64 meV and puts a band edge 65 meV beyond every calculated level, which is more than our check allows. So the figures are only a guide, and aren't counted as this crystal's values.", "The bands are r²SCAN's, corrected by a fit to HSE06's own levels at 100 k-points. Near the edges the fit misses a point that is left out of it by about 25 meV, on average.", "The bands have an overlap of 4.62 eV, against an overlap of 4.32 eV in r²SCAN. A narrow gap or an overlap can change much with the method, and these results with it. The 4f electrons of Ho are held in the core. That leaves out their moments, which would scatter the carriers, and their levels, which may lie in the gap and trap them.", "Within 0.3 eV of their bottom, the conduction bands have minima at a point near k = (0.5, 0, 0) (2 valleys) and at the zone-boundary point k = (0, 0, 0.5) (one valley, 0.11 eV higher). Here k is in the reciprocal axes of the conventional cell. Near the conduction band's bottom the fit misses one of HSE06's own levels by 36 meV, so a valley there may be only the fit's, and the electrons' masses and coefficients may be well off. Valleys with a barrier of under 15 meV between them count as one.", "These bands leave out spin–orbit coupling, which our DFT code can't give with the PAW files that we made to hold 4f in the core. It would change the coefficient wherever it splits or moves a band's edge. In VASP's r²SCAN, the bands have an overlap of 4.13 eV with it, and an overlap of 4.30 eV without.", "BoltzTraP2 interpolated the bands from 805 k-points that symmetry leaves distinct, and misses further points in and around the overlap by about 64 meV.", "If the real crystal has a gap, even HSE06 may leave it too narrow or closed, since the structure was relaxed without one, which can move the bonds that set it.", "The undoped crystal's own electrons and holes change the coefficient by 10 μV/K or more up to 10²¹ per cm³ at 300 K, up to 10²¹ at 600 K and up to 10²¹ at 900 K, and the second set's often at heavier doping and lower temperature too. Those values, of which some even have their sign reversed, hang on the overlap, and on giving electrons and holes the same relaxation time.", "The undoped values hang on the overlap, and the coefficient above all on the assumption that electrons and holes have the same relaxation time.", "The values without an axis are for grains of all orientations side by side. It can conduct under 5% as well along b as it does at best, so the coefficient there is of little use, and a few carriers of the other sign can set it.", "The highest power factor is sought among the dopings of 10¹⁷ to 10²¹ per cm³ that give the coefficient the carriers' own sign, and leave the Fermi level within 0.5 eV of the overlap. At 600 and 900 K it is still rising at one of those limits. At 300, 600 and 900 K its coefficient is under 100 μV/K in size, so the carriers' own conduction of heat would leave a poor thermoelectric."]}, "run_times": {"this_property": ["Our DFT code, r²SCAN single point, 2 runs (8 atoms): 15 s (60 k-points) and 48 s (480 k-points) on 4 vCPUs (Intel Xeon).", "Our DFT code, r²SCAN single point with band energies, 7 runs (8 atoms): from 8 s to 37 s (both of those: 240 k-points, bands at 125 k-points) on 16 vCPUs, summing to 2.6 min.", "Our DFT code, r²SCAN single point with band energies, 4 runs (8 atoms, 240 k-points): from 31 s (bands at 41 k-points) to 49 s (bands at 50 k-points) on 4 vCPUs (Intel Xeon), summing to 2.6 min.", "Gaussian-process model of a hybrid's correction to the bands, 5 runs: 1 to 2 s each on 4 vCPUs (AMD EPYC), summing to 9 s.", "Our DFT code, HSE06 single point with band energies, 4 runs (8 atoms, 30 k-points, light settings): from 2.2 min (bands at 20 k-points) to 5.4 min (bands at 28 k-points) on 16 vCPUs, summing to 14 min.", "BoltzTraP2, band interpolation and Boltzmann transport (8 atoms, 22 bands, 805 irreducible k-points): 39 s on 4 vCPUs (AMD EPYC).", "BoltzTraP2, band interpolation and search for valleys (8 atoms, 22 bands, 805 irreducible k-points): 33 s on 4 vCPUs (AMD EPYC).", "Together these used 4.7 vCPU-hours."]}}